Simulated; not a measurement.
{"formula": "Cs3As2F9", "space_group": "P-3m1", "property": "refractive index and optical absorption", "method": {"name": "r²SCAN by independent particles, moved to HSE06's gap, without excitons, local fields, phonons or spin–orbit coupling", "program": "dft", "known_error": "In our tests on 54 crystals with direct gaps over 1.2 eV, it missed the refractive index measured below the gap by 3% on average, while Abbe numbers were about a quarter too high, and absorption near the edge was often only half the measured."}, "notes": ["The onsets rest on HSE06's gap, which is too narrow in such halides, and leave out excitons, which lower a real edge and so take back part of that error. In our tests on five, that gap lay from 1.5 eV under the measured edge of absorption to 0.3 above it.", "The remaining notes are on the crystal's structure and ground state.", "The gap of a halide in r²SCAN is typically 25 to 35% too narrow, by our tests."], "caution": "Some of these results are doubtful; see the notes after them.", "values": {"refractive_index_at_long_wavelengths": 1.58, "electronic_permittivity": 2.49, "refractive_index_at_589_nm": 1.6, "refractive_index_at_589_nm_by_polarisation": {"across c": 1.62, "along c": 1.57}, "birefringence_at_long_wavelengths": 0.035, "birefringence_at_589_nm": 0.044, "abbe_number": 34, "onset_of_direct_absorption_at_1_per_μm_eV": 4.89, "onset_above_band_gap_eV": 0.09, "onset_of_direct_absorption_at_10_per_μm_eV": 5.0, "direct_absorption_at_589_nm_per_μm": 0, "efficiency_of_an_ideal_solar_cell_0.5_μm_thick_by_direct_absorption_percent": 0.0}, "structure": {"cell": {"a": 6.69, "c": 7.683}, "sites": [["Cs", "1a", 0, 0, 0], ["Cs", "2d", "1/3", "2/3", 0.3247], ["As", "2d", "1/3", "2/3", 0.8372], ["F", "3e", 0.5, 0, 0], ["F", "6i", 0.2045, 0.7955, 0.6949]], "relaxed_in": "r²SCAN", "starting_structure": "a calculated one from the Alexandria database"}, "ground_state": {"method": "r²SCAN", "program": "dft", "energy_above_hull_meV_per_atom": 38, "magnetic_order": "none"}, "notes_on_the_results": {"notes": ["Every transition is moved up by 0.87 eV, which makes the least direct gap 4.89 eV, as in HSE06. The band gap in HSE06 is 4.80 eV, and without phonons nothing is absorbed between the two.", "The transition across r²SCAN's least direct gap, at A, is allowed: its Kane energy 2|p|²/m is 3.30 eV, as a mean over polarisations (4.9 across c and 0.00 along c). That is summed over the 2 transitions within about 0.03 eV of the lowest.", "Some polarisation reaches 1 per μm at 4.89 eV, and at 5.11 eV all of them do, a spread of 0.22 eV. By axis, it is first reached at 4.89 eV across c and 5.11 eV along c.", "Up to 12 eV, the mean ε₂, smoothed by 0.1 eV, has 7 peaks, of which the lowest in energy and the most prominent are 1.8 at 6.1 eV, 1.4 at 7.4 eV, 1.7 at 9.2 eV and 1.5 at 11.0 eV.", "Spin–orbit coupling, which is left out, narrows the band gap by 0.09 eV, and may move the onsets by as much."]}, "run_times": {"this_property": ["HSE06 single point (14 atoms, 18 k-points): 6 s on 16 vCPUs (AMD EPYC).", "r²SCAN single point with independent-particle optics (14 atoms, 72 k-points, 117 bands, k·p interpolation between the k-points): 48 s on 4 vCPUs (Intel Xeon).", "r²SCAN single point with independent-particle optics (14 atoms, 72 k-points, 1 k-point for the optics, 30 empty bands): 19 s on 4 vCPUs (Intel Xeon).", "Together these used 6.1 vCPU-minutes."]}}